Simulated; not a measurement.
{"formula": "RbCH4", "space_group": "Pnma", "property": "relaxed structure and formation energy", "method": {"name": "r²SCAN+rVV10", "program": "dft", "known_error": "On molecular and organic crystals with hydrogen in our tests, none with a Hubbard U, it put 14 formation energies 0.1 eV per atom below their measured enthalpies, and made volumes 5% too small, on average. Its competing phases and elements may have used any of our builds. Put on one zero, their energies agreed within 0.13 meV per atom in nine of ten, but about one magnetic run in fifty ended in another state."}, "notes": ["The hull is built from a list of measured and predicted phases of these elements, in the same method. Most of those were relaxed by a learned potential and then loosely by DFT, which in a few left the potential's cell as it was.", "The states at the Fermi level are averaged over about 0.1 eV.", "The formation energy leaves out zero-point energy, which matters with so much hydrogen.", "The cohesive energy is relative to free atoms, and not to free molecules.", "An organic compound can lie far above the hull and still keep, since its bonds change only over high barriers.", "A label such as H1 counts that element's sites, in the structure's order.", "The formation energy is relative to bcc Rb, graphite and H₂ molecules.", "Our list of phases has no other structure of this formula, so none was compared."], "caution": "Some of these results are doubtful; see the notes after them.", "values": {"formation_energy_eV_per_atom": -0.191, "energy_above_hull_meV_per_atom": 64, "cohesive_energy_eV_per_atom": 3.17, "band_gap_eV": 0.0, "states_at_fermi_level_per_eV_per_atom": 0.15, "unenhanced_sommerfeld_coefficient_mJ_per_K2_per_mol_of_atoms": 0.36, "density_g_per_cm3": 1.19, "volume_Å3_per_atom": 23.59, "magnetic_order": "none", "dimensions_of_bonding": 0, "is_polar": false, "nearest_neighbours_Å": {"C–H": 1.09, "Rb–C": 3.53}, "neighbours": {"Rb": "1 C at 3.53 Å", "C": "4 H at 1.09 Å and 1 Rb at 3.53 Å", "H1": "1 C at 1.09 Å", "H2": "1 C at 1.09 Å", "H3": "1 C at 1.09 Å"}, "lowest_mixture_of_other_formulas": [{"formula": "CH4", "space_group": "I-43m", "share_of_atoms": 0.631, "formation_energy_eV_per_atom": -0.258, "structure_is_from": "the Materials Project"}, {"formula": "RbH", "space_group": "Fm-3m", "share_of_atoms": 0.323, "formation_energy_eV_per_atom": -0.279, "structure_is_from": "the Materials Project"}, {"formula": "RbC8", "space_group": "Fddd", "share_of_atoms": 0.045, "formation_energy_eV_per_atom": -0.056, "structure_is_from": "the Materials Project"}], "energy_above_that_mixture_meV_per_atom": 64}, "structure": {"cell": {"a": 24.783, "b": 4.806, "c": 4.753}, "sites": [["Rb", "4c", 0.1725, 0.25, -0.3019], ["C", "4c", 0.0301, 0.25, 0.7162], ["H", "4c", 0.0439, 0.25, 0.4984], ["H", "4c", 0.4861, 0.25, 0.7815], ["H", "8d", 0.0448, 0.0643, 0.8235]], "relaxed_in": "r²SCAN+rVV10", "before_relaxation": {"source": "a calculated one from the Alexandria database", "space_group": "Pnma", "cell": {"a": 13.318, "b": 4.952, "c": 9.433}, "sites": [["Rb", "4c", 0.1702, 0.25, 0.0646], ["C", "4c", 0.0453, 0.25, 0.6269], ["H", "4c", 0.0853, 0.25, 0.5251], ["H", "4c", 0.4639, 0.25, 0.8918], ["H", "8d", 0.066, 0.0695, 0.6878]]}}, "notes_on_the_results": {"notes": ["DFT reaches this structure both by itself and after a learned potential has taken the relaxation's first steps. No distortion of lower symmetry was looked for, except any that an order of spins or orbitals brings, so the crystal may be unstable against one.", "The crystal's relaxation moved far from the starting structure.", "The strongest bonds, judged by their lengths, form separate CH₄ groups and single Rb atoms, and the shortest contact between those is H–H at 2.72 Å. That joins two of one kind of part, and not parts of different kinds. Between atoms other than H it is C–C at 3.50 Å.", "The relaxation ended with a net 0.24 μB in its cell of 24 atoms, which counts as only a trace, so the final run had no spin."]}, "run_times": {"relaxation_and_ground_state": ["The learned potential PET-MAD, first guess at the structure, which DFT may not use (24 atoms): 14 s on 4 vCPUs (AMD EPYC).", "r²SCAN+rVV10 single point, 3 runs (24 atoms): from 7 s (60 k-points, light settings) to 22 s (60 k-points, spin-polarised, light settings) on 16 vCPUs (Intel Xeon), summing to 46 s.", "r²SCAN+rVV10 single point (24 atoms, 16 k-points, spin-polarised): 35 s on 4 vCPUs (Intel Xeon).", "r²SCAN+rVV10 relaxation, unconverged (24 atoms, 96 k-points, spin-polarised, 30 steps): 4.1 min on 16 vCPUs (AMD EPYC).", "r²SCAN+rVV10 relaxation, 7 runs (24 atoms): from 14 s (64 k-points, 11 steps) to 1.8 min (72 k-points, 31 steps) on 16 vCPUs, summing to 6.1 min.", "r²SCAN+rVV10 single point with band energies (24 atoms, 84 k-points, bands at 99 k-points): 14 s on 16 vCPUs (Intel Xeon).", "Together these used 3.0 vCPU-hours."]}}